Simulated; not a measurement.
{"reaction": "[WO₂(C₂H₄O₂)₂(OH)₂] ⇌ [WO₂(C₂H₃O₂)₂(OH)(H₂O)]⁻ + H⁺", "what": "Loss of a proton from W(VI) with 2 × acetate, at a net charge of 0", "ligand": {"name": "acetate", "as_a_neutral_molecule": "C₂H₄O₂", "SMILES_without_its_movable_protons,_and_with_its_donors_numbered": "[O-:1]C(C)=[O:2]"}, "about": "An equilibrium in water at 25 °C and infinite dilution, of the sort that decides what wet etches, cleans and polishes dissolve and keep in solution. A complex here has one central atom, and is given in its lowest form found, with whatever number of bound waters that has. Ions and ligands are crossed to fill series, so many of these species would really precipitate, polymerise or react further, or form too slowly to be seen, and none of that is considered.", "series": ["Loss of a proton from M(VI) with 2 × acetate, at a net charge of 0", "Loss of a proton from W(VI) with 2 × L, at a net charge of 0", "Loss of a proton from W(VI) with n × acetate, at a net charge of 0", "Loss of a proton from W(VI) with 2 × acetate, at a net charge of q"], "method": {"solvent": "There are two models of the water, both inside a continuum. The fuller one gives each solute 12 explicit outer waters, beyond any that are bound to its centre. The other has no outer waters. The continuum has no hydrogen bonds, and hydrates small or highly charged ions too weakly, so without outer waters a reaction that neutralises charge is often too favourable by many powers of ten.", "structures": "The learned potential OrbMol-v2, with a cheap continuum and corrections from DFT, searched the number of bound waters, the donors, the protons' places, the shape and the conformation. The lowest forms were then relaxed in B3LYP-D4 by PySCF, in C-PCM water with SMD's radii, with def2-SVP on H to F, def2-TZVP on heavier atoms (less the main groups' f functions), and diffuse functions on N, chalcogens and halogens. They were ranked by their free energy in ωB97M-V, the main method, less 8 kJ/mol for each bound water, which is our estimate of its gain from outer waters. The lowest was given outer waters, as were any close second and any likely form with one or two more bound waters, which may last only among outer ones. The lowest of those was then taken, by that method and the potential's vibrations, or by DFT's own where those were in doubt. It's used in every method. The model with no outer waters uses the form from which that cluster was begun, which needn't be its own lowest. Except under its clusters, a species is described below as it is with no outer waters.", "outer_waters": "The learned potential searched about 250 arrangements of the outer waters on that form, and B3LYP-D4 relaxed the whole of the likeliest cluster in which the solute keeps its protons and ligands. Its vibrations are from one-sided differences of DFT's forces, less the potential's estimate of their anharmonic error. A solute X has the chemical potential of X(H₂O)₁₂, less that of (H₂O)₁₂ at a twelfth of the liquid's concentration. One minimum so stands for the liquid's many arrangements. Bound waters may come off as it relaxes, which leaves more than 12 outer ones, and those further ones are subtracted at water's own chemical potential. The solute's conformation isn't searched again among the waters, so it may keep an inner hydrogen bond that they would really open. A free ligand, or an ion with only water's ligands, usually has the mean of two or three independent searches. Any CCSD(T) value with outer waters is ωB97M-V's, plus what CCSD(T) changes in the reaction without them, in which each proton is for this counted as H₃O⁺ less H₂O. There is none if a species has another form among the waters.", "free_energies": "All methods share the terms for nuclear motion: a rigid rotor with B3LYP-D4's unscaled harmonic vibrations, from differences of its forces, with Grimme's free-rotor entropy for modes under about 100 cm⁻¹. Small imaginary wavenumbers, which waters' nearly free turns often give, count as real. The terms include the spin's multiplicity and the symmetry number, which for a complex and its clusters is that of its donors on the nearest ideal polyhedron, halved if it's chiral and its ligand isn't. A linear complex has the whole molecule's, if that is larger. Other forms, conformers and orbital degeneracy aren't counted. Solutes are at 1 mol/L, and water is the pure liquid.", "stand_ins": "So it searched again, with a closed-shell element standing in for the centre, for the outer waters of [WO₂(C₂H₄O₂)₂(OH)₂], and for the forms and outer waters of [WO₂(C₂H₃O₂)₂(OH)(H₂O)]⁻. DFT relaxed both results with the real element, and the second was taken if it was clearly lower or a new form.", "energies": "Final energies are single points by PySCF, in the def2-TZVPD basis with density fitting, in SMD's continuum of water at 25 °C, with SMD18's radii for Br and I and at least 2 Å for each metal. Elements past Kr have def2's scalar-relativistic core potentials, and there is no other relativity, no spin–orbit coupling and no counterpoise correction. The second continuum is C-PCM, with 1.2 times the van der Waals radii (1.32 Å for H, and at least 2.4 Å for metals) and no surface tensions. The values in a vacuum are on the same structures. There most ions with two or more negative charges don't bind their last electrons, which only the basis holds in. CCSD(T) is a composite estimate of its basis limit in a vacuum, with ωB97M-V's solvation energy added: Hartree–Fock in quadruple zeta, MP2's correlation extrapolated from triple and quadruple zeta (both by PySCF), and Psi4's DLPNO-CCSD(T) less its local MP2 in triple zeta, with its normal cut-offs, but for a tight one on pairs and looser ones on triples. The bases are jun-cc-pV(n+d)Z for H, B to F and Al to Cl, cc-pwCVnZ for the d block, and aug-cc-pwCVnZ less its highest diffuse shell for the heavier p block, with core potentials from Cu on. The d block's outer cores and the heavier p block's d shells are correlated, and other cores are frozen. On 14 small reactions of ours, the local approximation was 0.014 eV (0.6% of their mean size) from canonical CCSD(T) on average, and at most 0.04 eV (3%), and bound every complex a little too weakly. The local approximation can err more for a metal's oxo ions than for other species. On seven such reactions it was within 0.04 eV of canonical CCSD(T) for four, and off by 1.0, 2.2 and 2.3 powers of ten for the rest, the last being for HMnO₄'s pKa with no outer waters, which it puts at −2.0 against the canonical −4.3 (about 50% off).", "water": "With outer waters, a water molecule's chemical potential is the step from (H₂O)₁₂ to (H₂O)₁₃, by the means of about 16 searches of each. Without them, it's that of one molecule in the continuum, at 55.34 mol/L.", "protons": "With outer waters, the proton's chemical potential is calculated, as the step from (H₂O)₁₂ to H⁺(H₂O)₁₂. Without them it isn't calculated: its hydration free energy is −1112.5 kJ/mol, which Tissandier and colleagues derived from measurements (as given by Kelly, Cramer and Truhlar, J. Phys. Chem. B 111, 408).", "properties": "Charges, spins and Wiberg's bond orders are of ωB97M-V's orbitals in SMD, in intrinsic atomic orbitals that are built on the free atoms' Hartree–Fock orbitals. The frontier levels are that calculation's too, where the lowest empty one is often a diffuse state, and the dipole is about the centre of mass.", "tests": "Of 464 species that were searched again with twice the starts, 13 came out over 14 kJ/mol lower with outer waters, which is 2.5 powers of ten in a constant, and 13 as much higher. The largest fall was 25 kJ/mol. Of 925 searches of outer waters on ions that had several, 1 ended over 25 kJ/mol above their middle one, or the lower of two. Such a stray is left out, but wouldn't be noticed in a complex with a ligand, which nearly always has only one. In 189 reactions with no outer waters, ωB97M-V/def2-QZVPPD was 2.9 kJ/mol from the main method on average (4.2% of their free energies' mean size). In 189 reactions with no outer waters, ωB97M-V by Psi4 was 0.9 kJ/mol from the main method on average (1.3% of their free energies' mean size).", "runs": "The runs below include those on rival forms, whose warnings needn't apply to the forms that are used."}, "results": [{"model": "with 12 outer waters", "equation": "[WO₂(C₂H₄O₂)₂(OH)₂] ⇌ [WO₂(C₂H₃O₂)₂(OH)(H₂O)]⁻ + H⁺", "known_error": "Against 183 pKa values of complexes and oxoacids that were measured, or follow from measured constants, ωB97M-V's values with 12 outer waters were 1.6 powers of ten off on average (26% of their mean size), with a mean error of −0.3. The other methods' average misses were: PBE0-D3(BJ) 2.2, r²SCAN-D4 2.6, CCSD(T) 2.1 (on 81). Between like-charged cases that differ only in the ion or the ligand, the 1548 changes were off by 55% of their measured mean size, and 90% of the 1221 of a power of ten or more had the right sign. Within one oxidation state, the 563 changes were off by 80% of their measured mean size, and 85% of the 362 of a power of ten or more had the right sign. The check of ωB97M-V, whose marks were 2 powers of ten, 50% and 85%, was missed. For the 50 with this case's charges, the mean error was −1.0, with a standard deviation of 2.2. For the 2 with this ion, the mean error was +1.5. Too few have this ligand to give an error for those.", "scatter": "Independent searches of one solute's outer waters scatter by about 6 kJ/mol, which here is a standard deviation of about 1.4 in the value.", "pKa": {"ωB97M-V": -0.9, "PBE0-D3(BJ)": -0.9, "r²SCAN-D4": -1.2, "CCSD(T)": -1.2}, "agreement": "The 4 methods agree in sign, and span 0.3. They share the structures and the model of the water, whose errors aren't in that spread."}, {"model": "with no outer waters", "equation": "[WO₂(C₂H₄O₂)₂(OH)₂] ⇌ [WO₂(C₂H₃O₂)₂(OH)(H₂O)]⁻ + H⁺", "known_error": "Against 184 pKa values of complexes and oxoacids that were measured, or follow from measured constants, ωB97M-V's values with no outer waters were 3.7 powers of ten off on average (61% of their mean size), with a mean error of −1.6. The other methods' average misses were: PBE0-D3(BJ) 3.7, r²SCAN-D4 3.6, LC-ωPBE-D3(BJ) 3.8, CCSD(T) 4.3 (on 98). Between like-charged cases that differ only in the ion or the ligand, the 1583 changes were off by 91% of their measured mean size, and 87% of the 1256 of a power of ten or more had the right sign. Within one oxidation state, the 564 changes were off by 118% of their measured mean size, and 85% of the 363 of a power of ten or more had the right sign. The check of ωB97M-V, whose marks were 2 powers of ten, 50% and 85%, was missed. For the 51 with this case's charges, the mean error was −1.4, with a standard deviation of 3.9. For the 2 with this ion, the mean error was +1.0. Too few have this ligand to give an error for those.", "pKa": {"ωB97M-V": -0.6, "PBE0-D3(BJ)": 2.3, "r²SCAN-D4": 1.2, "LC-ωPBE-D3(BJ)": 2.1, "CCSD(T)": 0.8}, "agreement": "The 5 methods differ in sign, and span 2.9. They share the structures and the model of the water, whose errors aren't in that spread.", "in_another_continuum": {"ωB97M-V in C-PCM": -0.2}}], "free_energy's_parts_kJ_per_mol": {"ωB97M-V energy in a vacuum": 1378.1, "ωB97M-V SMD solvation": -210.0, "the protons' cited hydration": -1112.5, "B3LYP-D4 nuclear motion, with spin and symmetry": -59.1, "total with no outer waters": -3.4, "ωB97M-V change to the model with outer waters": -1.7, "total with 12 outer waters": -5.1}, "second_search": {"about": "The species were searched again, with twice the starts and other random numbers, and their outer waters once more. The record's other values are the first search's.", "equation": "[WO₂(C₂H₄O₂)₂(OH)₂] ⇌ [WO₂(C₂H₃O₂)₂(OH)(H₂O)]⁻ + H⁺", "ωB97M-V's pKa": {"with 12 outer waters": -3.0, "with no outer waters": -2.2}, "ωB97M-V_free_energy_above_the_first_search's_form_with_no_outer_waters_kJ_per_mol": {"[WO₂(C₂H₄O₂)₂(OH)₂]": 1.8, "[WO₂(C₂H₃O₂)₂(OH)(H₂O)]⁻": -7.4}}, "species": [{"species": "[WO₂(C₂H₄O₂)₂(OH)₂]", "spin": "singlet", "coordination_number": 6, "shape": "distorted octahedral", "opposite_each_other": ["O and carboxyl O of C₂H₄O₂", "O and carboxyl O of C₂H₄O₂"], "bonds_to_the_centre": [{"donor": "carboxyl O of C₂H₄O₂", "B3LYP-D4_lengths_Å": [2.31, 2.314], "ωB97M-V_bond_orders": [0.23, 0.23]}, {"donor": "O", "B3LYP-D4_lengths_Å": [1.728, 1.731], "ωB97M-V_bond_orders": [1.71, 1.69]}, {"donor": "OH", "B3LYP-D4_lengths_Å": [1.976, 1.984], "ωB97M-V_bond_orders": [0.68, 0.64]}], "ωB97M-V_charges_e": {"W": 2.06, "C₂H₄O₂, on average": 0.05, "OH, on average": -0.39, "O, on average": -0.69}, "the_ligands'_movable_protons_are_on": {"carboxyl O": 2}, "most_positive_proton": {"on": "O", "ωB97M-V_charge_e": 0.422, "B3LYP-D4_bond_length_Å": 0.971}, "ωB97M-V_levels_eV": {"highest filled": -10.886, "lowest empty": 0.583}, "ωB97M-V_dipole_D": 11.19, "ωB97M-V_SMD_solvation_energy_kJ_per_mol": -98.5, "CCSD_T1_diagnostic": 0.0195, "B3LYP-D4_zero_point_energy_kJ_per_mol": 415.8, "symmetry_number": 2, "searched": {"relaxations by the learned potential": 220, "constitutions ranked by DFT": 32, "forms that DFT began to relax": 9}, "other_forms": [{"form": "[WO₂(C₂H₃O₂)(C₂H₄O₂)(OH)]", "spin": "singlet", "shape": "octahedral", "donors": {"carboxyl O of C₂H₄O₂": 1, "carboxyl O of C₂H₃O₂": 2, "O": 2, "OH": 1}, "the_ligands'_movable_protons_are_on": {"carboxyl O": 1}, "free_energy_above_it_with_no_outer_waters_kJ_per_mol": {"ωB97M-V": 2.8, "PBE0-D3(BJ)": 7.8, "r²SCAN-D4": 10.5, "LC-ωPBE-D3(BJ)": 3.3}}, {"form": "[WO(C₂H₃O₂)(C₂H₄O₂)(OH)₃]", "spin": "singlet", "shape": "octahedral", "donors": {"carboxyl O of C₂H₃O₂": 1, "carboxyl O of C₂H₄O₂": 1, "OH": 3, "O": 1}, "the_ligands'_movable_protons_are_on": {"carboxyl O": 1}, "free_energy_above_it_with_no_outer_waters_kJ_per_mol": {"ωB97M-V": 11.3, "PBE0-D3(BJ)": 8.2, "r²SCAN-D4": 5.2, "LC-ωPBE-D3(BJ)": 9.2}}], "B3LYP-D4_harmonic_wavenumbers_cm⁻¹": "26 48 53 65 73 80 122 133 155 156 172 191 211 233 249 265 322 324 342 372 414 482 490 528 568 603 609 650 652 801 820 903 937 938 977 1018 1023 1045 1046 1049 1051 1338 1340 1379 1380 1396 1398 1428 1431 1481 1485 1657 1669 2815 2852 3048 3048 3137 3137 3184 3184 3764 3768", "B3LYP-D4_atoms_Å": "W 0.000 0.000 0.000; O -1.312 -1.849 0.462; C -2.501 -2.138 0.227; C -3.144 -3.348 0.816; O -3.261 -1.384 -0.518; H -2.385 -4.096 1.074; H -3.657 -3.033 1.741; H -3.897 -3.762 0.133; O -1.676 0.845 1.347; C -1.834 0.919 2.580; C -3.056 1.531 3.176; O -0.957 0.443 3.421; H -3.783 0.719 3.349; H -3.499 2.254 2.480; H -2.828 1.997 4.144; O -1.523 0.371 -1.216; O 0.777 1.547 0.029; O 0.681 -0.629 1.745; O 0.966 -0.946 -1.076; H -2.705 -0.605 -0.867; H -0.209 -0.002 2.896; H -1.313 0.273 -2.160; H 0.651 -1.590 1.884", "forms_compared_with_outer_waters": {"about": "Each is from its own search, and as DFT left it. Their free energies are by ωB97M-V and the learned potential's vibrations, and are unsure by about 10 kJ/mol. ", "forms": [{"form": "[WO₂(C₂H₄O₂)₂(OH)₂]", "spin": "singlet", "shape": "octahedral", "donors": {"carboxyl O of C₂H₄O₂": 2, "OH": 2, "O": 2}, "the_ligands'_movable_protons_are_on": {"carboxyl O": 2}, "free_energy_kJ_per_mol": 0}, {"form": "[WO(C₂H₃O₂)(C₂H₄O₂)(OH)₃]", "spin": "singlet", "shape": "octahedral", "donors": {"carboxyl O of C₂H₃O₂": 1, "carboxyl O of C₂H₄O₂": 1, "OH": 3, "O": 1}, "the_ligands'_movable_protons_are_on": {"carboxyl O": 1}, "free_energy_kJ_per_mol": 26}]}, "its_clusters_with_outer_waters": [{"hydrogen_bonds_given_to_the_outer_waters": 2, "hydrogen_bonds_taken_from_them": 4, "ωB97M-V_charge_on_them_e": 0.01, "B3LYP-D4_bonds_to_the_centre_Å": {"carboxyl O of C₂H₄O₂": [2.282, 2.322], "O": [1.736, 1.747], "OH": [1.95, 1.951]}, "ωB97M-V_chemical_potential_less_that_with_no_outer_waters_kJ_per_mol": -2.4}], "the_first_cluster's_B3LYP-D4_atoms_Å": "W 0.000 0.000 0.000; O -1.949 -1.244 0.211; C -3.120 -1.062 -0.162; C -4.223 -1.989 0.223; O -3.458 -0.063 -0.936; H -3.975 -2.508 1.157; H -5.175 -1.449 0.307; H -4.323 -2.737 -0.581; O -1.453 1.490 0.934; C -1.861 1.678 2.097; C -2.790 2.799 2.420; O -1.476 0.933 3.092; H -3.368 2.586 3.327; H -3.447 3.000 1.565; H -2.174 3.697 2.599; O -1.017 0.644 -1.535; O 1.232 1.233 0.130; O 0.057 -0.655 1.835; O 0.791 -1.334 -0.780; H -2.618 0.417 -1.220; H -0.825 0.223 2.732; H -1.003 0.049 -2.361; H -0.118 -1.634 1.988; O -1.586 -4.545 0.202; H -1.321 -4.115 -0.646; H -2.542 -4.398 0.266; O 0.711 3.993 0.742; H 0.871 3.068 0.466; H 0.668 3.943 1.725; O -1.147 -0.907 -3.610; H -2.089 -0.759 -3.880; H -1.112 -1.803 -3.213; O -3.977 2.332 -3.551; H -4.661 2.441 -2.873; H -3.143 2.667 -3.132; O -0.676 -3.265 -2.092; H -0.053 -2.666 -1.622; H -0.116 -3.878 -2.592; O 0.544 3.844 -4.041; H 0.174 4.226 -4.850; H -0.244 3.604 -3.495; O -1.597 4.873 -0.367; H -0.777 4.554 0.096; H -2.321 4.695 0.252; O -3.719 -0.292 -4.311; H -4.338 -0.803 -3.768; H -3.833 0.646 -4.011; O -0.284 -3.243 2.234; H -0.784 -3.701 1.509; H -0.777 -3.435 3.045; O -1.604 3.128 -2.466; H -1.654 3.763 -1.707; H -1.337 2.266 -2.068; O 2.309 1.468 2.779; H 2.057 0.635 3.206; H 2.003 1.364 1.854; O 0.758 3.620 3.503; H -0.094 3.308 3.843; H 1.293 2.801 3.362"}, {"species": "[WO₂(C₂H₃O₂)₂(OH)(H₂O)]⁻", "spin": "singlet", "coordination_number": 6, "shape": "distorted octahedral", "opposite_each_other": ["H₂O and O", "O and carboxyl O of C₂H₃O₂", "OH and carboxyl O of C₂H₃O₂"], "bonds_to_the_centre": [{"donor": "carboxyl O of C₂H₃O₂", "B3LYP-D4_lengths_Å": [2.045, 2.191], "ωB97M-V_bond_orders": [0.49, 0.32]}, {"donor": "O", "B3LYP-D4_lengths_Å": [1.737, 1.741], "ωB97M-V_bond_orders": [1.65, 1.66]}, {"donor": "OH", "B3LYP-D4_lengths_Å": [1.91], "ωB97M-V_bond_orders": [0.86]}, {"donor": "H₂O", "B3LYP-D4_lengths_Å": [2.384], "ωB97M-V_bond_orders": [0.19]}], "ωB97M-V_charges_e": {"W": 2.05, "C₂H₃O₂, on average": -0.63, "O, on average": -0.73, "OH": -0.46, "H₂O": 0.13}, "most_positive_proton": {"on": "O", "ωB97M-V_charge_e": 0.432, "B3LYP-D4_bond_length_Å": 0.971}, "ωB97M-V_levels_eV": {"highest filled": -10.198, "lowest empty": 0.74}, "ωB97M-V_dipole_D": 13.29, "ωB97M-V_SMD_solvation_energy_kJ_per_mol": -308.5, "CCSD_T1_diagnostic": 0.02, "B3LYP-D4_zero_point_energy_kJ_per_mol": 381.2, "symmetry_number": 0.5, "searched": {"relaxations by the learned potential": 440, "constitutions ranked by DFT": 48, "forms that DFT began to relax": 18}, "other_forms": [{"form": "[WO₂(C₂H₃O₂)₂(OH)]⁻", "spin": "singlet", "shape": "octahedral", "donors": {"carboxyl O of C₂H₃O₂": 3, "OH": 1, "O": 2}, "free_energy_above_it_with_no_outer_waters_kJ_per_mol": {"ωB97M-V": -13.3, "PBE0-D3(BJ)": -15.2, "r²SCAN-D4": -14.2, "LC-ωPBE-D3(BJ)": -15.3}}, {"form": "[WO₃(C₂H₃O₂)(C₂H₄O₂)]⁻", "spin": "singlet", "shape": "octahedral", "donors": {"carboxyl O of C₂H₄O₂": 1, "carboxyl O of C₂H₃O₂": 2, "O": 3}, "the_ligands'_movable_protons_are_on": {"carboxyl O": 1}, "free_energy_above_it_with_no_outer_waters_kJ_per_mol": {"ωB97M-V": -2.2, "PBE0-D3(BJ)": -6.4, "r²SCAN-D4": -6.6, "LC-ωPBE-D3(BJ)": -3.2}}], "B3LYP-D4_harmonic_wavenumbers_cm⁻¹": "30 40 46 55 69 73 74 92 129 151 156 174 190 198 215 258 262 279 294 321 353 458 506 541 584 608 615 639 661 665 797 877 937 941 958 1019 1026 1045 1046 1129 1292 1339 1373 1406 1410 1422 1423 1429 1573 1580 1666 3045 3046 3067 3126 3127 3165 3168 3745 3820", "B3LYP-D4_atoms_Å": "W 0.000 0.000 0.000; O 1.748 0.287 -1.020; C 2.983 0.381 -0.575; C 4.007 0.534 -1.670; O 3.276 0.353 0.619; H 3.785 1.443 -2.251; H 3.936 -0.320 -2.361; H 5.020 0.596 -1.254; O -0.577 1.303 -1.664; C -1.697 1.607 -2.224; C -1.623 2.628 -3.331; O -2.791 1.103 -1.885; H -0.932 2.271 -4.110; H -2.612 2.818 -3.766; H -1.207 3.565 -2.930; O 0.551 -1.355 0.943; O -1.860 -0.431 0.015; O -0.063 -1.498 -1.854; O 0.122 1.338 1.101; H -2.398 0.099 -0.645; H 0.543 -1.240 -2.568; H -0.939 -1.565 -2.268", "forms_compared_with_outer_waters": {"about": "Each is from its own search, and as DFT left it. Their free energies are by ωB97M-V and the learned potential's vibrations, and are unsure by about 10 kJ/mol. ", "forms": [{"form": "[WO₂(C₂H₃O₂)₂(OH)(H₂O)]⁻", "spin": "singlet", "shape": "octahedral", "donors": {"carboxyl O of C₂H₃O₂": 2, "O": 2, "OH": 1, "H₂O": 1}, "free_energy_kJ_per_mol": 0}, {"form": "[WO₂(C₂H₃O₂)₂(OH)]⁻", "spin": "singlet", "shape": "octahedral", "donors": {"carboxyl O of C₂H₃O₂": 3, "OH": 1, "O": 2}, "free_energy_kJ_per_mol": 15}]}, "its_clusters_with_outer_waters": [{"hydrogen_bonds_given_to_the_outer_waters": 2, "hydrogen_bonds_taken_from_them": 7, "ωB97M-V_charge_on_them_e": -0.2, "B3LYP-D4_bonds_to_the_centre_Å": {"carboxyl O of C₂H₃O₂": [2.041, 2.219], "O": [1.743, 1.748], "OH": [1.911], "H₂O": [2.255]}, "ωB97M-V_chemical_potential_less_that_with_no_outer_waters_kJ_per_mol": -11.1}], "the_first_cluster's_B3LYP-D4_atoms_Å": "W 0.000 0.000 0.000; O 1.623 0.424 -1.163; C 2.894 0.213 -0.927; C 3.815 0.792 -1.966; O 3.304 -0.393 0.066; H 3.753 1.890 -1.913; H 3.482 0.491 -2.971; H 4.849 0.473 -1.795; O -0.444 2.058 -0.703; C -1.533 2.653 -1.042; C -1.398 4.034 -1.622; O -2.661 2.129 -0.880; H -0.571 4.061 -2.347; H -2.334 4.360 -2.090; H -1.144 4.729 -0.805; O 0.300 -1.713 0.181; O -1.878 -0.019 0.356; O -0.672 -0.311 -2.130; O 0.670 0.666 1.465; H -2.375 0.753 -0.053; H -0.066 -0.890 -2.663; H -1.597 -0.664 -2.278; O -3.416 -2.296 -0.022; H -2.892 -1.502 0.230; H -2.732 -2.982 -0.178; O 2.770 2.478 2.011; H 2.091 1.777 1.921; H 3.629 2.021 1.867; O 0.882 -2.054 -3.483; H 1.457 -1.779 -4.212; H 1.470 -2.471 -2.793; O 2.946 4.547 -2.521; H 2.536 4.217 -1.683; H 3.043 3.758 -3.073; O 2.236 -3.136 -1.428; H 1.741 -2.624 -0.759; H 1.895 -4.055 -1.322; O -1.186 -3.917 -0.737; H -0.633 -3.153 -0.461; H -1.305 -3.801 -1.708; O 1.727 3.767 -0.209; H 0.990 3.151 -0.407; H 2.197 3.353 0.552; O -5.062 3.310 -1.555; H -5.246 3.024 -2.462; H -4.187 2.909 -1.342; O 1.006 -5.600 -0.980; H 0.879 -6.144 -1.772; H 0.151 -5.119 -0.861; O -1.431 -3.500 -3.483; H -0.566 -3.053 -3.652; H -1.490 -4.233 -4.114; O -3.056 -1.404 -2.656; H -3.339 -1.723 -1.768; H -2.642 -2.192 -3.070; O 5.150 1.045 1.537; H 4.655 0.433 0.948; H 5.762 1.514 0.949"}], "run_times": ["a search by a learned potential (OrbMol-v2, with a cheap continuum), with single points and forces by B3LYP-D4 in C-PCM water in PySCF, 4 runs (25 to 26 atoms): 511 to 669 s each on 16 vCPUs (Intel Xeon).", "relaxation of the likeliest forms by B3LYP-D4 in C-PCM water, in PySCF, 6 runs (22 to 25 atoms): 572 to 1,275 s each on 8 vCPUs (AMD EPYC).", "a search by a learned potential (OrbMol-v2, with a cheap continuum), with single points by B3LYP-D4 in C-PCM water in PySCF (3 atoms): 18 s on 8 vCPUs (AMD EPYC).", "relaxation of the likeliest forms by B3LYP-D4 in C-PCM water, in PySCF (3 atoms): 17 s on 4 vCPUs (AMD EPYC).", "vibrations by B3LYP-D4 in C-PCM water, in PySCF (3 atoms): 5 s on 4 vCPUs (AMD EPYC).", "def2-TZVPD single points in PySCF, in four functionals in SMD water, and in ωB97M-V also in C-PCM and a vacuum, 23 runs (3 to 23 atoms): 11 to 1,657 s each on 4 vCPUs (AMD EPYC, Intel Xeon).", "vibrations by B3LYP-D4 in C-PCM water, in PySCF, 12 runs (19 to 23 atoms): 406 to 1,102 s each on 16 vCPUs (AMD EPYC, Intel Xeon).", "a search for forms with more bound waters by a learned potential (OrbMol-v2, with a cheap continuum), with single points by B3LYP-D4 in C-PCM water in PySCF, 4 runs (25 to 26 atoms): 89 to 153 s each on 8 vCPUs (AMD EPYC).", "a search of outer waters by a learned potential (OrbMol-v2, with a cheap continuum), 8 runs (55 to 59 atoms): 700 to 1,582 s each on 32 vCPUs (AMD EPYC, Intel Xeon).", "relaxation with outer waters by B3LYP-D4 in C-PCM water, in PySCF, 16 runs (55 to 59 atoms): 982 to 3,841 s each on 16 vCPUs (AMD EPYC).", "a search of outer waters by a learned potential (OrbMol-v2, with a cheap continuum), with a closed-shell stand-in for the centre, 8 runs (55 to 59 atoms): 864 to 1,976 s each on 32 vCPUs (AMD EPYC, Intel Xeon).", "def2-TZVPD single points in PySCF, in three functionals in SMD water, 8 runs (55 to 59 atoms): 1,039 to 1,652 s each on 32 vCPUs (AMD EPYC, Intel Xeon).", "vibrations with outer waters by B3LYP-D4 in C-PCM water, in PySCF, 12 runs (58 to 59 atoms): 1,905 to 5,146 s each on 32 vCPUs (AMD EPYC, Intel Xeon).", "a search by a learned potential (OrbMol-v2, with a cheap continuum and a closed-shell stand-in for the centre), with single points and forces by B3LYP-D4 in C-PCM water in PySCF, 2 runs (25 atoms): 598 to 940 s each on 16 vCPUs (AMD EPYC)."]}